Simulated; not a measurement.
{"material": "Ti₂Pd₃ on GaN(10-10)", "family": "contacts to nitride semiconductors", "design": {"semiconductor": "GaN", "face": "(10-10)", "contact": "Ti2Pd3"}, "name": "Ti₂Pd₃ on GaN(10-10)", "semiconductor": "GaN", "semiconductor_face": "(10-10)", "contact": "Ti2Pd3", "contact_structure": "relaxed from COD 1522188", "contact_space_group": "Cmcm", "spin": "none, so any magnetic order is left out", "terminating_element": null, "segregated_element": null, "method": "Periodic cells of alternating semiconductor and contact, each with two interfaces and its own orientation of the contact, which takes the strain. The learned potential PET-MAD chose each cell's endings and arrangement. Our DFT code then relaxed all but the semiconductor's middle in r²SCAN (PAW, 480 eV). A barrier joins r²SCAN's Fermi level to the bulk's HSE06 band edges through the electrostatic potential in that middle, with spin–orbit coupling in the valence edge. It and the interface energy are means of the cell's two interfaces. The interface energy is against the bulk semiconductor and the strained contact, whose strain energy is the learned potential's, at the chemical potentials given, which are in the middle of any range that is left free, and against the pure element for any added atoms. That with no reservoir has each cell at the potentials that favour it least, of those that the two crystals allow. A relaxation has settled once its forces are under 0.12 eV/Å and the next step promises under 0.03 eV, or once they are under 0.35 eV/Å and two steps have gained under 0.03 eV.", "check_against_measurements": {"summary": "This method failed its comparison with measurements on such contacts. Against published electron barriers of 13 contacts on GaN and AlN, it was 1.16 eV off (root mean square), though studies of n-type and p-type layers differ by more than that among themselves. Within one study, the difference between two contacts was 1.00 eV off, which is worse than the 0.42 eV of predicting none. AlGaN₂, BN, most compounds and interface energies are unchecked. That comparison came before the search was made to favour stoichiometric faces, and a rerun of most of its cases was still worse than predicting none. The calculated gaps of GaN and AlN are 3.15 and 5.61 eV, against a measured 3.43 (Liu et al., MRS Proceedings) and 6.02 (Physical Review B 82, 075208, 2010). So these values are this method's, and aren't known to be a real contact's.", "properties": {}}, "notes": ["with one cell, the barrier is that of the arrangement found, and another search could give a different one", "every interface is clean and at 0 K; the search lets the outer 3 to 4 Å of each crystal mix, which for a reactive metal can take up most or all of the contact, as that may be only 11 Å thick", "the search is short and can miss the lowest arrangement, and the barriers have no image lowering or band bending", "the k-mesh is shifted to leave out the zone's centre, so states at a band's very edge aren't sampled; a negative barrier means that the Fermi level lies in the band, and its size is rough", "VASP supplied the band edges' small steps from the k-mesh to the true extrema, and the spin–orbit shift", "in choosing the cells, any more or less N than a stoichiometric face has was priced at whichever end of the semiconductor's range of chemical potentials favours it least"], "electron_barrier_eV": 0.65, "hole_barrier_eV": 2.5, "hse06_band_gap_eV": 3.15, "interface_energy_J_per_m2": 0.64, "interface_energy_with_no_reservoir_J_per_m2": 0.99, "values_are": "means over the cells", "cells_without_a_result": 0, "barrier_standard_error_eV": 0.27, "barrier_standard_error_is": "from the 0.27 eV by which such a contact's cells usually scatter", "chemical_potentials_against_the_elements_eV": {"Ga": -0.65, "N": -0.65, "Ti": -0.79, "Pd": -0.52}, "cells": [{"contact_face": "(100)", "contact_strains_percent": [5.6, -3.0], "area_angstrom2": 66.2, "formula": "Ga66N68Pd30Ti22", "electron_barrier_eV": 0.65, "hole_barrier_eV": 2.5, "interface_energy_J_per_m2": 0.64, "k_mesh": [4, 4, 1], "largest_force_eV_per_angstrom": 0.05, "relaxation_settled": true, "thickest_mixed_layer_angstrom": 0.0, "contact_atoms": 52, "contact_atoms_over_3.6_angstrom_from_the_semiconductors": 30, "structure_from_the_learned_potential": {"lattice_angstrom": [[-6.377, 0.0, 0.0], [-3.188, -10.388, 0.0], [1.403, -3.396, 35.921]], "species": ["Pd", "Pd", "Pd", "Pd", "Pd", "Pd", "Pd", "Pd", "Pd", "Pd", "Pd", "Pd", "Ti", "Ti", "Ti", "Ti", "Ga", "Ga", "N", "N", "N", "N", "Ga", "Ga", "N", "N", "Ga", "Ga", "Ga", "Ga", "N", "N", "Ga", "Ga", "N", "N", "N", "N", "Ga", "Ga", "N", "N", "Ga", "Ga", "Ga", "Ga", "N", "N", "N", "N", "N", "N", "Ga", "Ga", "Ga", "Ga", "Ga", "N", "Ga", "N", "Ga", "N", "Ga", "N", "Ga", "N", "Ga", "N", "Ga", "N", "Ga", "N", "Ga", "N", "Ga", "N", "Ga", "N", "Ga", "N", "Ga", "N", "Ga", "N", "Ga", "N", "Ga", "N", "Ga", "N", "Ga", "N", "Ga", "N", "Ga", "N", "Ga", "N", "Ga", "N", "Ga", "N", "Ga", "N", "Ga", "N", "Ga", "N", "Ga", "N", "Ga", "N", "Ga", "N", "Ga", "N", "Ga", "N", "Ga", "N", "Ga", "Ga", "Ga", "Ga", "N", "N", "N", "N", "N", "N", "Ga", "N", "N", "Ga", "Ga", "Ga", "Ga", "Ga", "N", "N", "Ga", "Ga", "N", "N", "N", "N", "N", "N", "Ga", "Ga", "Ti", "Ti", "Ti", "Ti", "Ti", "Ti", "Pd", "Pd", "Pd", "Pd", "Pd", "Pd", "Pd", "Pd", "Pd", "Pd", "Pd", "Pd", "Ti", "Ti", "Ti", "Ti", "Ti", "Ti", "Pd", "Pd", "Pd", "Pd", "Pd", "Pd", "Ti", "Ti", "Ti", "Ti", "Ti", "Ti"], "cartesian_positions_angstrom": [[-3.242, -7.483, -16.05], [-6.318, -7.262, -16.031], [-6.356, -0.359, -15.792], [-3.217, -0.546, -15.776], [-3.19, -4.133, -15.689], [-6.374, -4.26, -15.703], [-4.897, -9.025, -14.461], [-7.864, -8.971, -14.471], [-1.505, -2.221, -14.339], [-4.89, -2.239, -14.336], [-8.063, -6.171, -14.155], [-4.682, -6.196, -14.077], [-6.383, -4.341, -13.029], [-3.182, -4.239, -13.017], [-6.378, -0.193, -12.954], [-3.197, -0.268, -12.939], [-7.987, -7.767, -12.154], [-4.768, -7.794, -12.136], [-7.97, -9.886, -11.979], [-4.784, -9.89, -11.974], [-4.785, -4.443, -11.917], [-1.591, -4.426, -11.904], [-4.804, -2.38, -11.835], [-1.563, -2.373, -11.834], [-7.972, -7.173, -10.254], [-4.785, -7.178, -10.249], [-4.783, -5.212, -10.129], [-7.972, -5.208, -10.124], [-4.784, 0.008, -10.052], [-1.594, 0.007, -10.048], [-4.786, -1.938, -9.969], [-1.591, -1.936, -9.966], [-3.188, -7.785, -9.257], [-6.379, -7.786, -9.258], [-3.191, -4.588, -9.205], [-6.376, -4.588, -9.203], [-3.188, -9.729, -9.188], [-6.379, -9.731, -9.189], [-3.189, -2.63, -9.125], [-6.377, -2.631, -9.115], [-3.189, -7.16, -7.412], [-6.378, -7.16, -7.412], [-6.377, -5.209, -7.345], [-3.189, -5.208, -7.346], [-3.189, -0.005, -7.33], [-6.377, -0.004, -7.329], [-3.189, -1.962, -7.316], [-6.377, -1.961, -7.311], [-4.783, -4.563, -6.441], [-1.595, -4.563, -6.442], [-4.784, -9.747, -6.438], [-7.972, -9.746, -6.438], [-4.783, -7.793, -6.459], [-7.971, -7.793, -6.458], [-1.595, -2.604, -6.404], [-4.782, -2.604, -6.404], [-1.594, -5.198, -4.592], [-7.971, -7.154, -4.621], [-4.782, -5.199, -4.591], [-4.783, -7.155, -4.621], [-7.971, -10.384, -4.588], [-4.783, -1.952, -4.588], [-4.782, -10.384, -4.588], [-1.595, -1.952, -4.588], [-3.188, -7.789, -3.682], [-3.188, -9.746, -3.682], [-6.377, -7.789, -3.682], [-6.377, -9.746, -3.682], [-6.377, -2.595, -3.682], [-6.377, -4.552, -3.682], [-3.188, -2.595, -3.682], [-3.188, -4.552, -3.682], [-6.377, -5.192, -1.841], [-6.377, -7.148, -1.841], [-3.188, -5.192, -1.841], [-3.188, -7.148, -1.841], [-6.377, -10.386, -1.841], [-3.188, -1.955, -1.841], [-3.188, -10.386, -1.841], [-6.377, -1.955, -1.841], [-7.971, -7.789, -0.92], [-7.971, -9.746, -0.92], [-4.783, -7.789, -0.92], [-4.783, -9.746, -0.92], [-4.783, -2.595, -0.92], [-4.783, -4.552, -0.92], [-1.594, -2.595, -0.92], [-1.594, -4.552, -0.92], [-4.783, -5.192, 0.92], [-4.783, -7.148, 0.92], [-1.594, -5.192, 0.92], [-7.971, -7.148, 0.92], [-4.783, -10.386, 0.92], [-1.594, -1.955, 0.92], [-7.971, -10.386, 0.92], [-4.783, -1.955, 0.92], [-6.377, -7.789, 1.841], [-6.377, -9.746, 1.841], [-3.188, -7.789, 1.841], [-3.188, -9.746, 1.841], [-3.188, -2.595, 1.841], [-3.188, -4.552, 1.841], [-6.377, -2.595, 1.841], [-6.377, -4.552, 1.841], [-3.188, -5.192, 3.682], [-3.188, -7.148, 3.682], [-6.377, -5.192, 3.682], [-6.377, -7.148, 3.682], [-3.188, -10.386, 3.682], [-6.377, -1.955, 3.682], [-6.377, -10.386, 3.682], [-3.188, -1.955, 3.682], [-4.783, -7.784, 4.594], [-4.784, -9.739, 4.602], [-7.971, -7.784, 4.593], [-7.972, -9.739, 4.602], [-1.592, -2.597, 4.583], [-1.595, -4.554, 4.61], [-4.781, -2.596, 4.585], [-4.783, -4.554, 4.61], [-1.597, -0.004, 6.409], [-4.786, -0.005, 6.411], [-7.971, -5.189, 6.431], [-4.784, -5.188, 6.432], [-1.581, -1.956, 6.432], [-4.773, -1.957, 6.435], [-7.974, -7.147, 6.466], [-4.786, -7.147, 6.468], [-6.382, -9.728, 7.333], [-3.194, -9.728, 7.335], [-3.173, -2.594, 7.336], [-3.19, -4.564, 7.369], [-6.378, -4.563, 7.372], [-6.365, -2.593, 7.343], [-3.19, -7.783, 7.362], [-6.381, -7.784, 7.362], [-0.018, 0.04, 9.134], [-3.201, 0.038, 9.131], [-3.145, -1.898, 9.156], [-6.343, -1.897, 9.17], [-3.192, -5.179, 9.192], [-6.385, -5.18, 9.196], [-6.392, -7.178, 9.284], [-3.194, -7.175, 9.287], [-1.604, -4.472, 10.029], [-4.789, -4.471, 10.028], [-7.99, -9.684, 10.085], [-4.805, -9.663, 10.088], [-4.728, -2.488, 10.171], [-1.555, -2.48, 10.194], [-4.784, -7.687, 10.394], [-7.973, -7.716, 10.413], [-4.939, -0.24, 11.831], [-1.734, -0.135, 11.867], [-1.587, -4.645, 11.939], [-4.788, -4.603, 11.946], [-6.388, -6.479, 12.419], [-3.255, -6.445, 12.458], [-3.335, -2.3, 12.607], [-6.674, -2.308, 12.65], [-3.288, -9.039, 12.98], [-6.623, -9.069, 12.993], [-5.0, -0.644, 14.419], [-4.996, -3.851, 14.479], [-1.88, -4.046, 14.495], [-1.78, -0.488, 14.448], [-8.082, -7.177, 14.609], [-4.976, -7.328, 14.608], [-6.647, -9.14, 15.726], [-3.449, -5.666, 15.824], [-6.659, -2.248, 15.666], [-6.5, -5.592, 15.842], [-3.328, -2.219, 15.672], [-3.301, -9.105, 15.692], [-5.051, -7.583, 17.34], [-1.845, -4.168, 17.354], [-5.029, -0.734, 17.173], [-8.105, -7.134, 17.38], [-4.911, -3.736, 17.312], [-1.741, -0.243, 17.186], [-6.504, -5.681, 18.991], [-3.297, -2.167, 18.803], [-3.295, -9.063, 18.72], [-6.642, -9.128, 18.793], [-3.45, -5.69, 18.977], [-6.654, -2.238, 18.783]]}, "structure_relaxed_in_r2scan": {"lattice_angstrom": [[-6.377, 0.0, 0.0], [-3.188, -10.388, 0.0], [1.356, -3.349, 35.891]], "species": ["Pd", "Pd", "Pd", "Pd", "Pd", "Pd", "Pd", "Pd", "Pd", "Pd", "Pd", "Pd", "Ti", "Ti", "Ti", "Ti", "Ga", "Ga", "N", "N", "N", "N", "Ga", "Ga", "N", "N", "Ga", "Ga", "Ga", "Ga", "N", "N", "Ga", "Ga", "N", "N", "N", "N", "Ga", "Ga", "N", "N", "Ga", "Ga", "Ga", "Ga", "N", "N", "N", "N", "N", "N", "Ga", "Ga", "Ga", "Ga", "Ga", "N", "Ga", "N", "Ga", "N", "Ga", "N", "Ga", "N", "Ga", "N", "Ga", "N", "Ga", "N", "Ga", "N", "Ga", "N", "Ga", "N", "Ga", "N", "Ga", "N", "Ga", "N", "Ga", "N", "Ga", "N", "Ga", "N", "Ga", "N", "Ga", "N", "Ga", "N", "Ga", "N", "Ga", "N", "Ga", "N", "Ga", "N", "Ga", "N", "Ga", "N", "Ga", "N", "Ga", "N", "Ga", "N", "Ga", "N", "Ga", "N", "Ga", "N", "Ga", "Ga", "Ga", "Ga", "N", "N", "N", "N", "N", "N", "Ga", "N", "N", "Ga", "Ga", "Ga", "Ga", "Ga", "N", "N", "Ga", "Ga", "N", "N", "N", "N", "N", "N", "Ga", "Ga", "Ti", "Ti", "Ti", "Ti", "Ti", "Ti", "Pd", "Pd", "Pd", "Pd", "Pd", "Pd", "Pd", "Pd", "Pd", "Pd", "Pd", "Pd", "Ti", "Ti", "Ti", "Ti", "Ti", "Ti", "Pd", "Pd", "Pd", "Pd", "Pd", "Pd", "Ti", "Ti", "Ti", "Ti", "Ti", "Ti"], "cartesian_positions_angstrom": [[-3.181, -7.457, -15.992], [-6.374, -7.301, -15.975], [-6.368, -0.441, -15.834], [-3.195, -0.609, -15.814], [-3.178, -4.126, -15.699], [-6.37, -4.244, -15.714], [-4.867, -9.097, -14.472], [-7.874, -9.089, -14.475], [-1.518, -2.215, -14.34], [-4.855, -2.217, -14.335], [-8.061, -6.189, -14.023], [-4.689, -6.194, -14.022], [-6.373, -4.244, -13.047], [-3.186, -4.157, -13.03], [-6.373, -0.259, -12.964], [-3.187, -0.318, -12.943], [-8.001, -7.792, -12.135], [-4.75, -7.794, -12.132], [-7.973, -9.861, -11.979], [-4.784, -9.86, -11.979], [-4.784, -4.417, -11.92], [-1.591, -4.419, -11.922], [-4.833, -2.354, -11.834], [-1.545, -2.353, -11.836], [-7.971, -7.162, -10.22], [-4.784, -7.162, -10.22], [-4.783, -5.201, -10.148], [-7.971, -5.201, -10.149], [-4.784, 0.027, -10.064], [-1.594, 0.027, -10.064], [-4.786, -1.915, -9.959], [-1.59, -1.915, -9.96], [-3.189, -7.769, -9.252], [-6.378, -7.771, -9.255], [-3.188, -4.569, -9.207], [-6.377, -4.569, -9.205], [-3.189, -9.713, -9.178], [-6.377, -9.715, -9.18], [-3.188, -2.612, -9.137], [-6.377, -2.612, -9.123], [-3.189, -7.147, -7.395], [-6.377, -7.148, -7.396], [-6.377, -5.197, -7.361], [-3.189, -5.195, -7.362], [-3.189, 0.004, -7.342], [-6.377, 0.005, -7.34], [-3.188, -1.952, -7.309], [-6.377, -1.95, -7.301], [-4.783, -4.554, -6.441], [-1.594, -4.554, -6.441], [-4.783, -9.739, -6.434], [-7.971, -9.739, -6.434], [-4.783, -7.785, -6.46], [-7.971, -7.785, -6.46], [-1.596, -2.596, -6.41], [-4.781, -2.596, -6.41], [-1.594, -5.195, -4.6], [-7.971, -7.15, -4.612], [-4.783, -5.195, -4.6], [-4.783, -7.15, -4.612], [-7.971, -10.383, -4.595], [-4.782, -1.951, -4.581], [-4.783, -10.383, -4.595], [-1.595, -1.951, -4.581], [-3.188, -7.789, -3.682], [-3.188, -9.746, -3.682], [-6.377, -7.789, -3.682], [-6.377, -9.746, -3.682], [-6.377, -2.595, -3.682], [-6.377, -4.552, -3.682], [-3.188, -2.595, -3.682], [-3.188, -4.552, -3.682], [-6.377, -5.192, -1.841], [-6.377, -7.148, -1.841], [-3.188, -5.192, -1.841], [-3.188, -7.148, -1.841], [-6.377, -10.386, -1.841], [-3.188, -1.955, -1.841], [-3.188, -10.386, -1.841], [-6.377, -1.955, -1.841], [-7.971, -7.789, -0.92], [-7.971, -9.746, -0.92], [-4.783, -7.789, -0.92], [-4.783, -9.746, -0.92], [-4.783, -2.595, -0.92], [-4.783, -4.552, -0.92], [-1.594, -2.595, -0.92], [-1.594, -4.552, -0.92], [-4.783, -5.192, 0.92], [-4.783, -7.148, 0.92], [-1.594, -5.192, 0.92], [-7.971, -7.148, 0.92], [-4.783, -10.386, 0.92], [-1.594, -1.955, 0.92], [-7.971, -10.386, 0.92], [-4.783, -1.955, 0.92], [-6.377, -7.789, 1.841], [-6.377, -9.746, 1.841], [-3.188, -7.789, 1.841], [-3.188, -9.746, 1.841], [-3.188, -2.595, 1.841], [-3.188, -4.552, 1.841], [-6.377, -2.595, 1.841], [-6.377, -4.552, 1.841], [-3.188, -5.192, 3.682], [-3.188, -7.148, 3.682], [-6.377, -5.192, 3.682], [-6.377, -7.148, 3.682], [-3.188, -10.386, 3.682], [-6.377, -1.955, 3.682], [-6.377, -10.386, 3.682], [-3.188, -1.955, 3.682], [-4.783, -7.787, 4.605], [-4.784, -9.741, 4.593], [-7.971, -7.787, 4.605], [-7.972, -9.741, 4.594], [-1.591, -2.598, 4.594], [-1.594, -4.554, 4.599], [-4.78, -2.598, 4.594], [-4.782, -4.554, 4.599], [-1.602, -0.005, 6.422], [-4.79, -0.005, 6.423], [-7.968, -5.191, 6.44], [-4.78, -5.191, 6.44], [-1.573, -1.957, 6.424], [-4.763, -1.957, 6.424], [-7.975, -7.148, 6.456], [-4.788, -7.148, 6.456], [-6.387, -9.731, 7.329], [-3.2, -9.732, 7.33], [-3.164, -2.596, 7.35], [-3.186, -4.561, 7.355], [-6.373, -4.56, 7.356], [-6.353, -2.595, 7.356], [-3.194, -7.787, 7.375], [-6.382, -7.786, 7.377], [-0.039, 0.026, 9.152], [-3.224, 0.026, 9.151], [-3.131, -1.912, 9.149], [-6.32, -1.913, 9.159], [-3.184, -5.165, 9.21], [-6.373, -5.163, 9.209], [-6.396, -7.152, 9.252], [-3.203, -7.154, 9.248], [-1.592, -4.473, 10.043], [-4.781, -4.478, 10.05], [-8.016, -9.643, 10.051], [-4.828, -9.634, 10.055], [-4.712, -2.48, 10.218], [-1.536, -2.47, 10.222], [-4.788, -7.664, 10.375], [-7.979, -7.676, 10.378], [-4.955, -0.113, 11.816], [-1.773, -0.064, 11.84], [-1.536, -4.644, 11.968], [-4.713, -4.651, 11.98], [-6.374, -6.484, 12.437], [-3.18, -6.504, 12.412], [-3.439, -2.266, 12.534], [-6.736, -2.234, 12.561], [-3.354, -9.059, 13.056], [-6.626, -9.036, 13.055], [-5.054, -0.657, 14.445], [-5.123, -3.839, 14.457], [-1.944, -3.968, 14.481], [-1.878, -0.541, 14.475], [-8.159, -7.191, 14.64], [-4.93, -7.267, 14.616], [-6.645, -9.104, 15.724], [-3.49, -5.577, 15.86], [-6.722, -2.216, 15.718], [-6.565, -5.598, 15.816], [-3.434, -2.215, 15.711], [-3.348, -9.116, 15.731], [-5.01, -7.578, 17.324], [-1.791, -4.152, 17.326], [-5.054, -0.693, 17.202], [-8.198, -7.136, 17.384], [-5.072, -3.685, 17.274], [-1.816, -0.222, 17.207], [-6.548, -5.684, 18.917], [-3.368, -2.177, 18.773], [-3.354, -9.075, 18.756], [-6.675, -9.079, 18.749], [-3.464, -5.68, 18.922], [-6.689, -2.175, 18.795]]}}], "notes_on_the_results": {"notes": ["the search could add or remove atoms at the chemical potentials given, as if from a reservoir, and the interface energy includes what that gained; had the two crystals been their only source, with pure elements left over, the same cells would give 0.99 J/m², or less if those elements reacted in turn"]}, "run_times": ["structure search with the learned potential PET-MAD (186 atoms): 1,172 s on 16 vCPUs (AMD EPYC).", "r²SCAN relaxation in our DFT code (186 atoms): 346 s on 16 vCPUs (AMD EPYC).", "r²SCAN single point in our DFT code (186 atoms): 2,202 s on 16 vCPUs (AMD EPYC)."]}